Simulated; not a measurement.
{"material": "Zn0.67Mg0.33O with Sc on 8.33% of the cation sites and compensating vacancies on 4.17% of the cation sites, stress-free", "series": ["Zn0.67Mg0.33O with 4 X on cation sites and 2 cation vacancies, in a cell of 48 formula units, stress-free: the element X changes", "Zn0.67Mg0.33O with 2n Sc on cation sites and n cation vacancies, in a cell of 48 formula units, stress-free: the number n changes"], "method": "Plane-wave PAW DFT in our DFT code, with static nuclei, in a neutral periodic cell of 48 formula units, Zn26Mg16Sc4O48. Structures were searched with the learned potential PET-MAD, which also proposed the steps, and relaxed on r²SCAN+rVV10's forces at the k-point (¼, ¼, ¼). Values in r²SCAN, PBEsol and LDA are each relaxed again in that functional, on its own lattice, and HSE06's are single points on the r²SCAN+rVV10 structures. Energies, gaps and charges are taken on four k-points that include Γ, after a search for lower electronic states, which also tries spin in the main method, and in the others if the gap is narrow. A gap is between the last filled and the first empty level there, a defect's included. The smooth cutoff is centred at 570 eV, or 510 eV in HSE06. The cell's size and c/a are free, and it keeps its hexagonal shape. The cations are in one fixed quasi-random arrangement. Coordinations are Hoppe's effective ones, with their weighted bond lengths. The dopants' and vacancies' sites aren't searched again in the reversed state, so it can differ in energy. Uniform reversal is a climbing elastic band on which the columns of atoms along c are held in step. The atoms are otherwise free. A barrier is its top over the starting state. That top wasn't tested for a second unstable direction, so a lower way may lie beside it. The polarisation is half the charge that a reversal moves along c, by Berry phases. Those phases, and the images' and the reversed state's energies, are at (¼, ¼, ¼). The steepest slope is the field along c at which the band's own path would run downhill throughout. Nothing is relaxed in a field, so it only estimates the intrinsic coercive field. Real films switch by nuclei and moving walls, at lower fields. The free path holds no atoms, and its barrier depends on the cell's size. It was searched with PET-MAD, on which its way between the saddles rests. The other methods have only the saddle that is highest in the main one.", "known_errors": ["The checks against measurements give mean differences, for r²SCAN+rVV10 unless another method is named. Our marks were set beforehand. A value's is in brackets, and changes between compositions or stresses have to be within 50% of their size, with 80% going the right way.", "The polarisation, against the remanent one of AlScN, AlBN, AlYN, AlGdN, GaScN and ZnMgO films: 7% off on 15 values (mark 10%); the changes are 37% off; 6 of 6 go the right way. This met our marks.", "The steepest slope of a uniform reversal's energy against its polarisation, in stress-free cells, against alloy films' coercive fields: 4.0 times as large on 9 values (mark 50%). This missed our marks. In clamped AlScN it's 6 times. Films switch by nuclei and moving walls.", "That slope's relative changes, against those of coercive fields: the changes are 39% off; 12 of 14 go the right way. This met our marks.", "Barriers have no measured values. Other dopants weren't checked, nor the effects of vacancies.", "VASP's r²SCAN+rVV10 differs by 1% on 6 barriers (of 228 meV per formula unit on average).", "In undoped crystals, on 24 barriers (of 409 meV per formula unit on average), the differences from the RPA are 3% for r²SCAN+rVV10, 4% for r²SCAN, 8% for PBEsol, 4% for LDA and 2% for HSE06.", "The free path is searched twice, the second time harder, and the lower sound one is kept. ", "Our DFT code warns that the Berry phases' mesh is coarse, but 2×2×4 k-points changed 7 polarisations by 0.2% at most.", "Another quasi-random arrangement of the dopants changed 12 uniform barriers by 4% on average, and 19 meV per formula unit at most."], "starting_state": {"r²SCAN+rVV10": {"a_A": 3.301, "c_A": 4.965, "c_over_a": 1.504, "mean_u": 0.4117, "least_and_most_buckling_of_a_column_A": [-0.1, 0.51], "volume_per_cation_site_A3": 23.43, "by_element": {"Zn": {"coordination": 4.0, "bond_A": 1.971, "bader_charge_e": 1.28}, "Mg": {"coordination": 4.0, "bond_A": 1.967, "bader_charge_e": 1.74}, "Sc": {"coordination": 4.2, "bond_A": 2.018, "bader_charge_e": 2.05}, "O": {"coordination": 3.8, "bond_A": 1.973, "bader_charge_e": -1.44}}}, "gap_eV": {"r²SCAN+rVV10": 2.1, "HSE06": 3.33}}, "uniform_reversal": {"by the layered hexagonal structure": {"motion": "Each buckled layer flattens, and buckles the other way.", "barrier_meV_per_formula_unit": {"r²SCAN+rVV10": 17.2, "r²SCAN": 20.7, "PBEsol": 19.1, "LDA": 16.0}, "HSE06_along_the_band": {"about": "The r²SCAN+rVV10 top is image 10, where the start is 0. HSE06 was run on each inner image whose r²SCAN+rVV10 energy over the start is positive and exceeds 80% of HSE06's at that top, and its highest counts as its top. Its own path wasn't relaxed.", "energy_by_image_meV_per_formula_unit": {"9": 16.0, "10": 16.6, "11": 17.1}}, "polarisation_uC_per_cm2": {"r²SCAN+rVV10": 62.9, "r²SCAN": 66.0, "PBEsol": 66.0, "LDA": 65.4}, "steepest_slope_as_a_field_there_and_back_MV_per_cm": {"r²SCAN+rVV10": [3.8, 2.8], "r²SCAN": [3.1, 2.2], "PBEsol": [3.0, 2.7], "LDA": [3.4, 4.1]}, "reversed_state's_energy_meV_per_formula_unit": {"r²SCAN+rVV10": 14.6, "r²SCAN": 14.6, "PBEsol": 12.5, "LDA": 11.7}, "r²SCAN+rVV10": {"anions'_mean_travel_against_the_cations_A": 0.911, "effective_charge_of_an_anion_over_that_travel_e": -2.02, "images": {"charge_switched_uC_per_cm2": [0.0, 5.7, 13.2, 22.5, 34.8, 49.3, 73.0, 92.8, 110.0, 122.6, 126.1, 125.6, 125.8], "energy_meV_per_formula_unit": [0.0, 0.9, 2.5, 3.4, 2.7, -1.0, 2.8, 12.9, 15.9, 15.6, 17.2, 16.4, 14.6], "largest_force_left_eV_per_A": 0.04}}, "top": {"r²SCAN+rVV10": {"a_A": 3.305, "c_A": 4.973, "c_over_a": 1.505, "mean_u": 0.5914, "least_and_most_buckling_of_a_column_A": [-0.57, 0.0], "volume_per_cation_site_A3": 23.51, "by_element": {"Zn": {"coordination": 4.0, "bond_A": 1.972, "bader_charge_e": 1.28}, "Mg": {"coordination": 4.0, "bond_A": 1.969, "bader_charge_e": 1.74}, "Sc": {"coordination": 4.2, "bond_A": 2.014, "bader_charge_e": 2.03}, "O": {"coordination": 3.8, "bond_A": 1.974, "bader_charge_e": -1.44}}}, "gap_eV": {"r²SCAN+rVV10": 2.04, "HSE06": 3.22}}}}, "lowest_free_path_found": {"search": "PET-MAD relaxed 10 paths, towards 1 reversed state. The one that was kept, by its r²SCAN+rVV10 top, began as the route by the layered hexagonal structure, taken as a moving front. It has 1 high summit in PET-MAD, of which r²SCAN+rVV10 refined 1.", "barrier_meV_per_formula_unit": {"r²SCAN+rVV10": 16.8, "r²SCAN": 16.1, "PBEsol": 14.3, "LDA": 15.0, "HSE06": 16.8}, "note": "Its columns are in step at its top, as at a saddle of uniform reversal, though a single atom can lead the motion there.", "PET-MAD": {"deepest_well_on_the_way_under_both_polar_states_meV_per_formula_unit": 16}, "r²SCAN+rVV10": {"barrier_eV_per_cell": 0.81, "columns_at_the_top": {"under a fifth of the way": 0, "on their way": 0, "over four fifths of the way": 24}}, "top": {"r²SCAN+rVV10": {"a_A": 3.305, "c_A": 4.968, "c_over_a": 1.504, "mean_u": 0.5909, "least_and_most_buckling_of_a_column_A": [-0.51, -0.01], "volume_per_cation_site_A3": 23.49, "by_element": {"Zn": {"coordination": 4.0, "bond_A": 1.971, "bader_charge_e": 1.28}, "Mg": {"coordination": 4.0, "bond_A": 1.969, "bader_charge_e": 1.74}, "Sc": {"coordination": 4.2, "bond_A": 2.019, "bader_charge_e": 2.03}, "O": {"coordination": 3.8, "bond_A": 1.975, "bader_charge_e": -1.44}}}, "gap_eV": {"r²SCAN+rVV10": 2.06, "HSE06": 3.25}}}, "changes": {"from": "ZnO with Mg on 33.3% of the cation sites, stress-free", "the barrier to uniform reversal by the layered hexagonal structure, in meV per formula unit": {"r²SCAN+rVV10": -34.0, "r²SCAN": -39.1, "PBEsol": -40.2, "LDA": -40.4, "methods_agree_on_the_sign": "yes"}, "the barrier on the lowest free path found, in meV per formula unit": {"r²SCAN+rVV10": -34.3, "r²SCAN": -43.7, "PBEsol": -45.0, "LDA": -41.3, "HSE06": -53.2, "methods_agree_on_the_sign": "yes"}, "the polarisation that reverses by the layered hexagonal structure, in μC/cm²": {"r²SCAN+rVV10": -19.6, "r²SCAN": -16.2, "PBEsol": -16.6, "LDA": -19.5, "methods_agree_on_the_sign": "yes"}}, "r²SCAN+rVV10_structure_at_the_top_by_the_layered_hexagonal_structure": {"cell_A": [[9.914, 0.0, 0.0], [0.0, 11.448, 0.0], [0.0, 0.0, 9.945]], "fractional_positions": {"Zn": "0.0008 0.9984 0.9524; 0.1649 0.2505 0.9522; 0.0007 0.1626 0.2053; 0.0033 0.9965 0.4517; 0.1713 0.2456 0.4489; 0.9966 0.1618 0.6978; 0.1681 0.9166 0.1985; 0.9952 0.6681 0.6753; 0.1668 0.9167 0.6993; 0.3320 0.1645 0.1949; 0.4972 0.4151 0.2136; 0.5011 0.2538 0.4520; 0.3258 0.4978 0.9461; 0.5018 0.7542 0.9492; 0.4996 0.9154 0.2000; 0.4950 0.7553 0.4532; 0.5003 0.9170 0.7003; 0.8322 0.2409 0.9576; 0.6666 0.1661 0.2062; 0.6668 0.0017 0.4510; 0.8390 0.2526 0.4555; 0.6617 0.1643 0.6985; 0.8322 0.9194 0.1983; 0.8279 0.7581 0.4572; 0.6640 0.6653 0.6820; 0.8309 0.9150 0.7040", "Mg": "0.1706 0.4129 0.2160; 0.0045 0.5042 0.9824; 0.1584 0.7494 0.9459; 0.1772 0.7555 0.4559; 0.3305 0.9970 0.9504; 0.4975 0.2475 0.9534; 0.3356 0.0040 0.4481; 0.3343 0.1665 0.7026; 0.5001 0.4163 0.6935; 0.3364 0.6671 0.1902; 0.3492 0.5040 0.4471; 0.3342 0.6685 0.7060; 0.6660 0.0007 0.9538; 0.8333 0.4095 0.2031; 0.8343 0.7520 0.9532; 0.6602 0.6655 0.2317", "Sc": "0.1535 0.4195 0.6779; 0.9989 0.6641 0.2390; 0.8313 0.4186 0.7119; 0.6587 0.5053 0.9825", "O": "0.0008 0.9955 0.2513; 0.1675 0.2446 0.2496; 0.0062 0.1612 0.5005; 0.1882 0.4115 0.4869; 0.9998 0.9977 0.7531; 0.1630 0.2532 0.7476; 0.0015 0.1643 0.0040; 0.1698 0.4128 0.0073; 0.9994 0.4958 0.2088; 0.1757 0.7502 0.2541; 0.0024 0.6825 0.4753; 0.1729 0.9199 0.5007; 0.0013 0.5105 0.7703; 0.1612 0.7477 0.7460; 0.9982 0.6747 0.0226; 0.1664 0.9135 0.9998; 0.3332 0.9999 0.2495; 0.4974 0.2475 0.2474; 0.3373 0.1648 0.5058; 0.5001 0.4127 0.5016; 0.3325 0.9998 0.7527; 0.4998 0.2511 0.7559; 0.3307 0.1635 0.9939; 0.4888 0.4135 0.9980; 0.3352 0.5052 0.2496; 0.4931 0.7518 0.2513; 0.3350 0.6673 0.5083; 0.4993 0.9219 0.5014; 0.3257 0.4975 0.7431; 0.5020 0.7500 0.7505; 0.3300 0.6673 0.9901; 0.4984 0.9191 0.0004; 0.6656 0.9990 0.2501; 0.8344 0.2463 0.2546; 0.6696 0.1674 0.5002; 0.8787 0.3979 0.5350; 0.6657 0.9997 0.7559; 0.8314 0.2435 0.7592; 0.6631 0.1658 0.0057; 0.8326 0.4124 0.9939; 0.6670 0.4978 0.1972; 0.8272 0.7542 0.2506; 0.6635 0.6773 0.4868; 0.8336 0.9235 0.5054; 0.6575 0.5055 0.7671; 0.8325 0.7456 0.7515; 0.6657 0.6773 0.0135; 0.8325 0.9183 0.9991"}}, "run_times": ["one route's r²SCAN+rVV10 relaxations and elastic bands in our DFT code, with starts and steps from PET-MAD (94 atoms): 655 s on 8 vCPUs (AMD EPYC 9755).", "a search for paths with PET-MAD, and its r²SCAN+rVV10 saddles in our DFT code, 2 runs (94 atoms): 1,631 to 4,908 s each on 16 vCPUs (Intel Xeon 6975P-C).", "r²SCAN+rVV10 single points in our DFT code, with a search for lower electronic states and Bader charges (94 atoms): 891 s on 8 vCPUs (AMD EPYC 9755).", "the phases, bands and saddle relaxed again in r²SCAN, in our DFT code, with steps from PET-MAD (94 atoms): 787 s on 8 vCPUs (AMD EPYC 9755).", "r²SCAN single points in our DFT code, with a search for lower electronic states (94 atoms): 399 s on 8 vCPUs (AMD EPYC 9755).", "the phases, bands and saddle relaxed again in PBEsol, in our DFT code, with steps from PET-MAD (94 atoms): 528 s on 8 vCPUs (AMD EPYC 9755).", "PBEsol single points in our DFT code, with a search for lower electronic states (94 atoms): 100 s on 8 vCPUs (AMD EPYC 9755).", "the phases, bands and saddle relaxed again in LDA, in our DFT code, with steps from PET-MAD (94 atoms): 657 s on 8 vCPUs (AMD EPYC 9755).", "LDA single points in our DFT code, with a search for lower electronic states (94 atoms): 97 s on 8 vCPUs (AMD EPYC 9755).", "HSE06 single points in our DFT code, with a search for lower electronic states, 2 runs (94 atoms): 30 to 41 s each on one H100.", "r²SCAN+rVV10 single points in our DFT code, with a search for lower electronic states and Berry phases (94 atoms): 677 s on 8 vCPUs (Intel Xeon 6975P-C).", "r²SCAN single points in our DFT code, with a search for lower electronic states and Berry phases (94 atoms): 644 s on 8 vCPUs (AMD EPYC 9755).", "PBEsol single points in our DFT code, with a search for lower electronic states and Berry phases (94 atoms): 151 s on 8 vCPUs (AMD EPYC 9755).", "LDA single points in our DFT code, with a search for lower electronic states and Berry phases (94 atoms): 143 s on 8 vCPUs (AMD EPYC 9755)."]}